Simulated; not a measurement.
{"formula": "C24H38N6O4P2PdS4", "space_group": "P-1", "property": "Bader charges", "method": {"name": "r²SCAN+rVV10, with Bader's analysis of the density", "program": "our DFT code", "known_error": "In our tests on over 100 crystals, our DFT code's and VASP's mean charges of an element differed by 0.01 e in the median, and by about 0.3 e at most, in perchlorates, where our DFT code's match a calculation with all the electrons."}, "notes": ["Sites are numbered by element in the order of the structure's list, and are given only where an element's atoms differ by 0.05 e or more.", "A Bader charge is not an oxidation state: in a salt it's usually smaller, and in an alloy it also counts how the atoms share the space.", "Our own script averages the atoms' charges, and gives any maximum of the density on a bond between two like atoms of a non-metal or metalloid to those atoms.", "The remaining notes are on the crystal's structure and ground state.", "In a crystal of molecules, the gap in r²SCAN+rVV10 was typically 35 to 45% narrower than by G₀W₀ in our tests."], "caution": "The crystal's structure or ground state is in some doubt; see the notes after the results.", "structure": {"cell": {"a": 8.084, "b": 10.255, "c": 10.874, "alpha": 109.97, "beta": 93.15, "gamma": 106.82}, "sites": [["N", "2i", 0.1458, 0.3583, 0.4246], ["N", "2i", 0.2034, 0.5413, 0.6289], ["N", "2i", 0.2288, 0.151, 0.3447], ["H", "2i", 0.0585, 0.6631, 0.3317], ["H", "2i", 0.1005, 0.5365, 0.1904], ["H", "2i", 0.0548, 0.4047, 0.4083], ["H", "2i", 0.132, 0.7204, 0.0781], ["H", "2i", 0.18, 0.3015, 0.9578], ["H", "2i", 0.1681, 0.8385, 0.5862], ["H", "2i", 0.1617, 0.4688, 0.9549], ["H", "2i", 0.2663, 0.7081, 0.2821], ["H", "2i", 0.2112, 0.3463, 0.8144], ["H", "2i", 0.224, 0.0813, 0.7849], ["H", "2i", 0.2595, 0.7115, 0.8094], ["H", "2i", 0.3235, 0.9274, 0.5072], ["H", "2i", 0.3455, 0.7752, 0.5418], ["H", "2i", 0.3755, 0.5257, 0.2624], ["H", "2i", 0.4062, 0.9224, 0.7831], ["H", "2i", 0.3684, 0.1693, 0.6991], ["H", "2i", 0.4352, 0.312, 0.518], ["H", "2i", 0.4432, 0.1883, 0.8635], ["H", "2i", 0.4631, 0.3182, 0.1139], ["Pd", "1a", 0, 0, 0], ["C", "2i", 0.0575, 0.7205, 0.1594], ["C", "2i", 0.126, 0.6534, 0.2464], ["C", "2i", 0.1454, 0.2345, 0.3228], ["C", "2i", 0.1361, 0.3528, 0.8953], ["C", "2i", 0.2529, 0.4323, 0.5489], ["C", "2i", 0.3067, 0.8732, 0.5784], ["C", "2i", 0.3048, 0.6255, 0.7471], ["C", "2i", 0.3595, 0.1128, 0.7688], ["C", "2i", 0.4024, 0.4022, 0.5853], ["C", "2i", 0.4123, 0.9776, 0.7126], ["C", "2i", 0.4578, 0.6073, 0.7908], ["C", "2i", 0.4942, 0.5074, 0.2923], ["P", "2i", 0.2471, 1.0033, 0.2406], ["O", "2i", 0.0823, 0.8751, 0.2401], ["O", "2i", 0.4035, 0.9723, 0.3041], ["S", "2i", 0.0225, 0.2124, 0.1763], ["S", "2i", 0.2826, 0.997, 0.0577]], "relaxed_in": "r²SCAN+rVV10", "starting_structure": "a measured one from the Crystallography Open Database"}, "values": {"mean_charges_e": {"N": -1.45, "H": 0.06, "Pd": 0.38, "C": 0.28, "P": 3.28, "O": -1.37, "S": -0.45}, "charges_of_unlike_sites_e": {"N1": -1.31, "N2": -1.3, "N3": -1.74, "H1": 0.04, "H2": 0.02, "H3": 0.48, "H4": 0.03, "H5": 0.03, "H6": 0.03, "H7": 0.01, "H8": 0.03, "H9": 0.03, "H10": 0.05, "H11": 0.08, "H12": 0.05, "H13": 0.01, "H14": 0.07, "H15": 0.04, "H16": 0.02, "H17": 0.11, "H18": 0.01, "H19": 0.07, "C1": 0.43, "C2": -0.02, "C3": 1.08, "C4": -0.01, "C5": 0.97, "C6": -0.01, "C7": 0.53, "C8": -0.01, "C9": -0.01, "C10": 0.43, "C11": -0.03, "C12": -0.04, "S1": -0.13, "S2": -0.77}, "mean_basin_volumes_Å3": {"N": 15.6, "H": 6.6, "Pd": 19.5, "C": 9.2, "P": 4.6, "O": 14.1, "S": 27.1}}, "ground_state": {"method": "r²SCAN+rVV10", "program": "our DFT code", "energy_above_hull_meV_per_atom": 162, "magnetic_order": "none"}, "notes_on_the_results": {"notes": ["The basins leave out 5% of the cell, where the density is under 0.001 electrons per bohr³.", "The remaining notes are on the crystal's structure and ground state.", "Its cell's c ends 7% shorter than in the measured structure from which it began. The calculation leaves out thermal and zero-point expansion."]}, "run_times": {"this_property": ["Our DFT code, r²SCAN+rVV10 single point with Bader charges (79 atoms, 60 k-points): 82 s on 16 vCPUs (Intel Xeon)."]}}